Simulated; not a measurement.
{"formula": "PbSb4S7", "space_group": "P2_1/m", "property": "relaxed structure and formation energy", "method": {"name": "r²SCAN+rVV10", "program": "dft", "known_error": "On crystals of molecules or chains in our tests, it missed measured formation enthalpies by 0.07 eV per atom and volumes by 3% on average. Its competing phases and elements may have used any of our builds. Put on one zero, their energies agreed within 0.13 meV per atom in nine of ten, but about one magnetic run in fifty ended in another state."}, "notes": ["A learned potential took the relaxation's first steps, and DFT finished it. No distortion of lower symmetry was looked for, except any that an order of spins or orbitals brings, so the crystal may be unstable against one.", "The values with spin–orbit coupling rest on a further run, with no atom moved. All the others leave it out. In our tests on four compounds of Pb, formation energies lay 0.12 eV per atom below measured enthalpies on average without the coupling, and 0.03 below with it.", "The hull is built from a list of measured and predicted phases of these elements, in the same method. Most of those were relaxed by a learned potential and then loosely by DFT, which in a few left the potential's cell as it was.", "Without spin–orbit coupling, which lowers free atoms of Tl, Pb, Bi and Po, the cohesive energy is too high.", "A label such as Sb1 counts that element's sites, in the structure's order.", "The formation energy is relative to fcc Pb, rhombohedral Sb and orthorhombic S₈.", "Our list of phases has no other structure of this formula, so none was compared.", "Without spin–orbit coupling, a narrow gap in r²SCAN+rVV10 of a compound of Sb, Te, Hg or Tl can be too wide as well as too narrow."], "structure": {"cell": {"a": 11.209, "b": 3.883, "c": 14.283, "beta": 104.93}, "sites": [["Pb", "2e", 0.1072, 0.25, 0.2756], ["Sb", "2e", 0.4255, 0.25, 0.8755], ["Sb", "2e", 0.5571, 0.25, 0.6221], ["Sb", "2e", 0.8262, 0.25, 0.0205], ["Sb", "2e", 0.8387, 0.25, 0.4599], ["S", "2e", 0.0127, 0.25, 0.6072], ["S", "2e", 0.0337, 0.25, 0.902], ["S", "2e", 0.2661, 0.25, 0.4628], ["S", "2e", 0.3912, 0.25, 0.0398], ["S", "2e", 0.5502, 0.25, 0.3187], ["S", "2e", 0.7293, 0.25, 0.7651], ["S", "2e", 0.7448, 0.25, 0.17]], "relaxed_in": "r²SCAN+rVV10", "before_relaxation": {"source": "a guess, made by putting other elements into another crystal's structure, and relaxing or resizing it with learned potentials", "space_group": "P2_1/m", "cell": {"a": 11.365, "b": 3.914, "c": 14.832, "beta": 104.47}, "sites": [["Pb", "2e", 0.1118, 0.25, 0.2801], ["Sb", "2e", 0.4292, 0.25, 0.8817], ["Sb", "2e", 0.5575, 0.25, 0.6243], ["Sb", "2e", 0.8281, 0.25, 0.0246], ["Sb", "2e", 0.842, 0.25, 0.4645], ["S", "2e", 0.0143, 0.25, 0.6033], ["S", "2e", 0.0364, 0.25, 0.9027], ["S", "2e", 0.2625, 0.25, 0.4605], ["S", "2e", 0.3929, 0.25, 0.0389], ["S", "2e", 0.5463, 0.25, 0.3174], ["S", "2e", 0.7313, 0.25, 0.7606], ["S", "2e", 0.7384, 0.25, 0.1635]]}}, "values": {"formation_energy_eV_per_atom": -0.375, "energy_above_hull_meV_per_atom": 9, "cohesive_energy_eV_per_atom": 3.36, "band_gap_eV": 1.15, "gap_is_direct": false, "least_direct_gap_eV": 1.34, "density_g_per_cm3": 5.08, "volume_Å3_per_atom": 25.03, "magnetic_order": "none", "formation_energy_with_spin_orbit_eV_per_atom": -0.348, "band_gap_with_spin_orbit_eV": 1.1, "least_direct_gap_with_spin_orbit_eV": 1.28, "dimensions_of_bonding": 1, "is_polar": false, "nearest_neighbours_Å": {"Sb–S": 2.42, "Pb–S": 2.81}, "neighbours": {"Pb": "7 S at 2.81 to 3.26 Å", "Sb1 and Sb4": "5 S at 2.47 to 2.88 Å [more S from 3.34 Å]", "Sb2": "5 S (1 at 2.42, 2 at 2.54 and 2 at 3.23 Å) [SbS₃ trigonal pyramid; 1 more S at 3.46 Å]", "Sb3": "6 S (3 at 2.53 to 2.56 and 3 at 3.06 to 3.21 Å) [1 more S at 3.53 Å]", "S1": "3 Sb (1 at 2.47 and 2 at 2.88 Å) and 2 Pb at 3.09 Å", "S2": "3 Sb (2 at 2.56 and 1 at 3.21 Å, the nearest two 99° apart) and 2 Pb at 3.26 Å", "S3": "4 Sb (2 at 2.65 and 2 at 3.23 Å) and 1 Pb at 2.81 Å", "S4": "5 Sb (1 at 2.47, 2 at 2.86 and 2 at 3.06 Å)", "S5": "2 Sb at 2.54 Å (100° apart)", "S6": "1 Sb at 2.42 Å and 2 Pb at 2.83 Å", "S7": "3 Sb (1 at 2.53 and 2 at 2.68 Å)"}, "shortest_distances_of_other_pairs_Å": {"Pb–Pb": 3.88, "Sb–Sb": 3.88}, "lowest_mixture_of_other_formulas": [{"formula": "Pb3Sb8S15", "space_group": "C2/c", "share_of_atoms": 0.722, "formation_energy_eV_per_atom": -0.41, "structure_is_from": "the Materials Project"}, {"formula": "Sb2S3", "space_group": "Pnma", "share_of_atoms": 0.278, "formation_energy_eV_per_atom": -0.319, "structure_is_from": "the Materials Project"}], "energy_above_that_mixture_meV_per_atom": 9}, "notes_on_the_results": {"notes": ["Through its 7 S, Pb shares faces with 2 Pb, edges with 6 Sb, and corners with 6 Sb. Through its 5 to 6 S, each Sb shares edges with 0 to 3 Pb and 3 to 7 Sb, and corners with 0 to 4 Pb and 2 Sb (Sb–S–Sb 168 to 169°).", "The strongest bonds, judged by their lengths, form chains, and the shortest contact between those is Sb–S at 3.21 Å.", "No moments survive from a start with parallel spins.", "The band gap is indirect, from Γ to the zone-boundary point k = (0.5, 0, 0). At their nearest, the two edges' k-points lie 0.29 Å⁻¹ apart. The least direct gap lies at a point near k = (0.33, 0, 0.17). Here k is in the reciprocal axes of the conventional cell."]}, "run_times": {"relaxation_and_ground_state": ["The learned potential PET-MAD, first guess at the structure, which DFT may not use (24 atoms): 14 s on 4 vCPUs (AMD EPYC).", "r²SCAN+rVV10 single point (24 atoms, 18 k-points, spin-polarised): 18 s on 16 vCPUs (Intel Xeon).", "r²SCAN+rVV10 single point (24 atoms, 15 k-points): 19 s on 4 vCPUs (Intel Xeon).", "r²SCAN+rVV10 relaxation, 2 runs (24 atoms): 14 s (72 k-points, 6 steps) and 17 s (18 k-points, 11 steps) on 16 vCPUs.", "r²SCAN+rVV10 single point with band energies, 2 runs (24 atoms, 18 k-points): 6 s (bands at 20 k-points) and 27 s (bands at 56 k-points) on 16 vCPUs.", "r²SCAN+rVV10+SOC single point with band energies (24 atoms, 15 k-points, bands at 12 k-points): 40 s on 16 vCPUs (Intel Xeon).", "Together these used 35 vCPU-minutes."]}}